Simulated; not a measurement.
{"formula": "FeCo6Rh", "space_group": "Amm2", "property": "magnetic ground state among collinear orders", "method": {"name": "r²SCAN", "program": "dft", "known_error": "On metals of V to Ni other than oxides and halides in our tests, it told rightly whether a magnet has a net moment or is an antiferromagnet in 82 of 96, made strong magnets' net moments 14% too large on average, and gave moments to 13 of 22 that have no magnetic order. Its competing phases and elements may have used any of our builds. Put on one zero, their energies agreed within 0.13 meV per atom in nine of ten, but about one magnetic run in fifty ended in another state."}, "notes": ["The moments are spins alone, and a site's is that within a sphere whose radius is about 0.4 of its atom's shortest bond.", "A label such as Co1 counts that element's sites, in the structure's order.", "Moments that are too large can reverse the polarisation's sign, as they do in iron.", "r²SCAN puts the magnetic metals Cr, Fe and Co too low in energy beside many of their compounds, so one that has been made can seem unstable, most of all where that element is among its competing phases.", "In our tests r²SCAN made most magnetic metals' net moments too large, a few by over half. A weak moment can be several times too large, and even a large one may not be real."], "caution": "Some of these results are doubtful; see the notes after them.", "values": {"magnetic_order": "ferromagnetic", "kind_of_order_is_decided_in_this_method": true, "net_moment_μB_per_formula_unit": 15.04, "magnetisation_T": 1.91, "site_moments_μB": {"Fe": 3.03, "Co1": 2.03, "Co2": 1.94, "Co3": 2.01, "Co4": 2.0, "Rh": 0.83}, "spin_polarisation_at_fermi_level_percent": -52, "list_of_orders": [{"order": "parallel spins", "energy_meV_per_magnetic_atom": 0}, {"order": "spins opposed in none of the Co1–Co3 pairs at 2.48 Å, all of the Co1–Co2 pairs at 2.48 Å, none of the Co3–Fe pairs at 2.48 Å, all of the Co2–Co4 pairs at 2.51 Å and none of the Co3–Co4 pairs at 2.53 Å", "energy_meV_per_magnetic_atom": 151}, {"order": "spins opposed in all of the Co1–Co3 pairs at 2.48 Å, all of the Co1–Co2 pairs at 2.48 Å, none of the Co3–Fe pairs at 2.48 Å, none of the Co2–Co4 pairs at 2.51 Å and none of the Co3–Co4 pairs at 2.53 Å", "energy_meV_per_magnetic_atom": 158}, {"order": "Co opposed to Fe (spins opposed in none of the Co1–Co3 pairs at 2.48 Å, none of the Co1–Co2 pairs at 2.48 Å, all of the Co3–Fe pairs at 2.48 Å, none of the Co2–Co4 pairs at 2.51 Å and none of the Co3–Co4 pairs at 2.53 Å)", "energy_meV_per_magnetic_atom": 191}]}, "structure": {"cell": {"a": 3.554, "b": 7.213, "c": 7.171}, "sites": [["Fe", "2a", 0, 0, 0], ["Co", "2a", 0, 0, 0.4875], ["Co", "2b", 0.5, 0, 0.2465], ["Co", "4d", 0, 0.2442, 0.2443], ["Co", "4e", 0.5, 0.2457, 0.4943], ["Rh", "2b", 0.5, 0, 0.7435]], "relaxed_in": "r²SCAN", "starting_structure": "a calculated one from the Alexandria database"}, "ground_state": {"method": "r²SCAN", "program": "dft", "energy_above_hull_meV_per_atom": 54}, "notes_on_the_results": {"notes": ["By their coarse meshes of k-points, the list's energies can be several meV off.", "The polarisation is averaged over about 0.1 eV, and is negative since it favours the minority spin.", "This is the lowest state found from 44 collinear starts. The list's distances and energies, per Fe or Co atom, are from rougher runs with fewer k-points, on the structure relaxed from parallel spins. The list leaves out further states, from +204 up.", "The ground state leaves out spin–orbit coupling, which is strong on Rh, and can change or remove the moments, and with them the order and any gap."]}}